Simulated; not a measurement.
{"formula": "Cs4PbO3", "space_group": "P2_1", "property": "effective masses", "method": {"name": "r²SCAN+rVV10 without spin–orbit coupling or phonons, as the bare bands' conductivity masses, averaged over each edge's carriers at 300 K", "program": "The DFT code and BoltzTraP2 26.3.1", "known_error": "We have no test on bands as narrow as its holes', whose masses depend strongly on the functional, and whose real carriers often hop as small polarons, while in our tests the electrons' masses of 12 semiconductors were 8% off HSE06's."}, "notes": ["A carrier's mass is the harmonic mean over directions.", "The distance to the next band is the least at one k-point, among the states within 0.1 eV of the edge.", "A density-of-states mass gives the effective density of states at 300 K, and can lie under the conductivity mass where a band isn't parabolic.", "Spin–orbit coupling on its heavy atoms can change the masses markedly.", "Coordinates of k are in the reciprocal axes of the conventional cell.", "The remaining notes are on the crystal's structure and ground state.", "A real form can lie above another if it is made at high pressure or temperature. DFT can also misrank two forms, as r²SCAN puts rutile above anatase, and hcp Co above bcc.", "The gap in r²SCAN+rVV10 is typically 20 to 30% too narrow, by our tests."], "caution": "The crystal's structure or ground state is in some doubt; see the notes after the results.", "values": {"electron_mass_mₑ": 2.8, "electron_masses_by_direction_mₑ": {"along a": 1.1, "along b": 5.3, "normal to the ab plane": 45}, "electron_density_of_states_mass_mₑ": 4.3, "effective_density_of_conduction_states_at_300_K_per_cm3": 2.2e+20, "conduction_bottom_at": "zone-boundary point k = (0.5, 0, −0.5)", "distance_to_the_next_conduction_band_eV": 0.13, "hole_mass_mₑ": 14, "hole_masses_by_direction_mₑ": {"along b": 8.1, "at 2° from the normal to the bc plane": 16, "at 2° from c": 46}, "hole_density_of_states_mass_mₑ": 12, "effective_density_of_valence_states_at_300_K_per_cm3": 1e+21, "valence_top_at": "near k = (0.49, 0.4, 0.03)", "distance_to_the_next_valence_band_eV": 0.0}, "structure": {"cell": {"a": 11.53, "b": 7.187, "c": 11.812, "beta": 111.19}, "sites": [["Cs", "2a", 0.0377, -0.0214, 0.4272], ["Cs", "2a", 0.0085, 0.2105, 0.9087], ["Cs", "2a", 0.1613, 0.5, 0.396], ["Cs", "2a", 0.1887, 0.822, 0.8232], ["Cs", "2a", 0.3292, 0.5731, 0.1504], ["Cs", "2a", 0.364, 0.8721, 0.6179], ["Cs", "2a", 0.4543, 0.0783, 0.0822], ["Cs", "2a", 0.4725, 0.3713, 0.5994], ["Pb", "2a", 0.2124, 0.0764, 0.226], ["Pb", "2a", 0.2532, 0.3162, 0.7843], ["O", "2a", 0.1025, 0.1334, 0.67], ["O", "2a", 0.2081, 0.9503, 0.0564], ["O", "2a", 0.2501, 0.5318, 0.6543], ["O", "2a", 0.2483, 0.8206, 0.3301], ["O", "2a", 0.3932, 0.2072, 0.2946], ["O", "2a", 0.4212, 0.1654, 0.8018]], "relaxed_in": "r²SCAN+rVV10", "starting_structure": "a measured one from the Crystallography Open Database"}, "ground_state": {"method": "r²SCAN+rVV10", "program": "dft", "energy_above_hull_meV_per_atom": 26, "magnetic_order": "none"}, "notes_on_the_results": {"notes": ["The remaining notes are on the crystal's structure and ground state.", "The crystal's relaxation moved far from the starting structure.", "The crystal lies 26 meV per atom above another structure of this formula, one built by analogy with a form of Cs₄SnO₃, in space group P-1."]}, "run_times": {"this_property": ["r²SCAN+rVV10 single point with band energies, 7 runs (32 atoms, 12 k-points): from 11 s (bands at 1 k-point) to 3.2 min (bands at 320 k-points) on 16 vCPUs (AMD EPYC), summing to 12 min.", "BoltzTraP2, band interpolation and Boltzmann transport (32 atoms, 6 bands, 515 irreducible k-points): 11 s on 4 vCPUs (AMD EPYC).", "Together these used 3.3 vCPU-hours."]}}